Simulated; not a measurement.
{"formula": "Pt3Zn2", "space_group": "P4/mmm", "property": "orbital make-up of the electronic states", "method": {"name": "r²SCAN, with Löwdin's projections of the states", "program": "our DFT code", "known_error": "In our tests on 61 crystals, our DFT code and VASP agreed within 0.05 eV on a centre and 1 point on a share nine times in ten, but another choice of orbitals often changes a share by 10 to 60% of itself, and typically moves a centre by 0.1 eV, or by 0.3 for an early metal's d and 0.7 for a metal's p."}, "notes": ["Our DFT code projects the states on free atoms' orbitals, made orthogonal by Löwdin's method, and our own script averages over energy, so counts and shares are approximate.", "A shell's centre is the mean energy of the middle 80% of its filled states, over all its element's atoms, and its marks are the means around their 10% and 90% points. Its count includes its share of the bonds, so a formally empty shell has one too.", "In our tests against measurement (in arXiv:1505.05245 and arXiv:2007.11150), r²SCAN put the d states of Zn and Cd 1.6 to 3.2 eV too high.", "Energies are from the Fermi level, and states are counted down to −12 eV, or −17 for Zn 3d. A shell may have gaps between its marks, so its centre is a mean and needn't be a level. Weight in a distant band can pull a mark far out, and the centre too.", "Densities of states are of both spins, and are converged to about 5%, except beside narrow peaks and in dips. Those at the Fermi level are averaged over about 0.1 eV, so beside a steep edge they take in its tail.", "The rest of the states lies in shells that aren't named, such as most elements' outer s, or in no orbital, as between the atoms. Most metals' empty p shells aren't projected on, so their neighbours' counts and shares take in part of that weight.", "These states are calculated without spin–orbit coupling, which would split Pt 5d."], "values": {"filled_shells": {"Pt 5d": {"electrons_per_atom": 9.2, "centre_eV": -3.27, "lower_mark_eV": -6.0, "upper_mark_eV": -1.1}, "Zn 3d": {"electrons_per_atom": 10.0, "centre_eV": -7.38, "lower_mark_eV": -7.9, "upper_mark_eV": -6.2}}, "states_at_the_fermi_level_per_eV_per_atom": 0.39, "mean_states_per_eV_per_atom_in_ranges_from_the_fermi_level": {"−1.5 to 0 eV": 0.65, "−0.3 to 0 eV": 0.6, "0 to 0.3 eV": 0.34, "0 to 1.5 eV": 0.28}, "shares_at_the_fermi_level_percent": {"Pt 5d": 72, "Zn 3d": 1, "the rest": 27}, "states_at_the_fermi_level_per_eV_per_atom_of_its_element": {"Pt 5d": 0.47, "Zn 3d": 0.009}}, "structure": {"cell": {"a": 2.821, "c": 18.074}, "sites": [["Pt", "1a", 0, 0, 0], ["Pt", "1d", 0.5, 0.5, 0.5], ["Pt", "2g", 0, 0, 0.1952], ["Pt", "2g", 0, 0, 0.3892], ["Zn", "2h", 0.5, 0.5, 0.0979], ["Zn", "2h", 0.5, 0.5, 0.294]], "relaxed_in": "r²SCAN", "starting_structure": "a calculated one from the Alexandria database"}, "ground_state": {"method": "r²SCAN", "program": "our DFT code", "energy_above_hull_meV_per_atom": 22, "magnetic_order": "none"}, "notes_on_the_results": {"notes": ["Within 1.5 eV of the Fermi level the density of states, per eV and atom and averaged over about 0.1 eV, is highest (0.91) at the lower end of that range. Within 1.5 eV of the Fermi level it is lowest (0.22) at +0.75 eV."]}, "run_times": {"this_property": ["Our DFT code, r²SCAN single point with density of states (10 atoms, 507 k-points, 2,116-point k-mesh for the density of states): 18 s on 16 vCPUs (AMD EPYC)."]}}